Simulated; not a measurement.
{"formula": "AgTeSeBr", "space_group": "P2_1/c", "property": "relaxed structure and formation energy", "method": {"name": "r²SCAN+rVV10", "program": "dft", "known_error": "On layered crystals in our tests, it missed measured formation enthalpies by 0.08 eV per atom and volumes by 1.9% on average. Its competing phases and elements may have used any of our builds. Put on one zero, their energies agreed within 0.13 meV per atom in nine of ten, but about one magnetic run in fifty ended in another state."}, "notes": ["A learned potential took the relaxation's first steps, and DFT finished it. No distortion of lower symmetry was looked for, except any that an order of spins or orbitals brings, so the crystal may be unstable against one.", "The values with spin–orbit coupling rest on a further run, with no atom moved. All the others leave it out.", "The hull is built from a list of measured and predicted phases of these elements, in the same method. Most of those were relaxed by a learned potential and then loosely by DFT, which in a few left the potential's cell as it was.", "In our tests the cohesive energies of 22 transition metals missed by 0.4 eV per atom on average, and a compound carries its elements' errors in proportion.", "Our list of phases has no other structure of this formula, so none was compared.", "r²SCAN+rVV10 puts Cu's and Ag's filled d levels too high, so such a compound's gap is typically 0.6 to 1.1 eV too narrow, and can close."], "structure": {"cell": {"a": 8.751, "b": 4.612, "c": 12.769, "beta": 117.42}, "sites": [["Ag", "4e", 0.1995, 0.086, 0.2578], ["Te", "4e", 0.2925, -0.0052, 0.642], ["Se", "4e", 0.453, 0.7005, 0.3549], ["Br", "4e", 0.0994, 0.1652, 0.9038]], "relaxed_in": "r²SCAN+rVV10", "before_relaxation": {"source": "a guess, made by putting other elements into another crystal's structure, and relaxing or resizing it with learned potentials", "space_group": "P2_1/c", "cell": {"a": 8.54, "b": 5.088, "c": 12.972, "beta": 117.79}, "sites": [["Ag", "4e", 0.1876, 0.1127, 0.2477], ["Te", "4e", 0.2929, 0.0057, 0.6439], ["Se", "4e", 0.4377, 0.7354, 0.3434], ["Br", "4e", 0.0903, 0.1929, 0.9015]]}}, "values": {"formation_energy_eV_per_atom": -0.242, "energy_above_hull_meV_per_atom": 0, "cohesive_energy_eV_per_atom": 2.71, "band_gap_eV": 1.33, "gap_is_direct": false, "least_direct_gap_eV": 1.37, "density_g_per_cm3": 5.73, "volume_Å3_per_atom": 28.59, "magnetic_order": "none", "formation_energy_with_spin_orbit_eV_per_atom": -0.239, "band_gap_with_spin_orbit_eV": 1.3, "least_direct_gap_with_spin_orbit_eV": 1.32, "dimensions_of_bonding": 2, "is_polar": false, "nearest_neighbours_Å": {"Te–Se": 2.58, "Ag–Br": 2.66}, "neighbours": {"Ag": "2 Br at 2.66 and 2.73 Å, 2 Se at 2.66 and 3.46 Å and 2 Te at 2.77 and 3.34 Å [1 more Se at 3.95 Å]", "Te": "2 Se at 2.58 and 2.62 Å, 2 Ag at 2.77 and 3.34 Å and 1 Br at 3.13 Å", "Se": "2 Te at 2.58 and 2.62 Å and 2 Ag at 2.66 and 3.46 Å", "Br": "2 Ag at 2.66 and 2.73 Å (99° apart) and 1 Te at 3.13 Å"}, "lowest_mixture_of_other_formulas": [{"formula": "AgBr", "space_group": "Fm-3m", "share_of_atoms": 0.5, "formation_energy_eV_per_atom": -0.436, "structure_is_from": "the Materials Project"}, {"formula": "Te2Se", "space_group": "C2", "share_of_atoms": 0.25, "formation_energy_eV_per_atom": -0.019, "structure_is_from": "our own calculations"}, {"formula": "TeSe2", "space_group": "C2", "share_of_atoms": 0.25, "formation_energy_eV_per_atom": -0.014, "structure_is_from": "the Materials Project"}], "energy_above_that_mixture_meV_per_atom": -16}, "notes_on_the_results": {"notes": ["Through its 2 Se and 2 Br, Ag shares corners with 4 Ag (Ag–Br/Se–Ag 97 to 99°) and 6 Te. Through its 2 Se and 1 Br, Te shares corners with 6 Ag and 2 Te (Te–Se–Te 104°).", "The strongest bonds, judged by their lengths, form layers, and the shortest contact between those is Te–Br at 3.13 Å.", "The formation energy is relative to fcc Ag, trigonal Te, trigonal Se and solid Br₂.", "No moments survive from a start with parallel spins.", "The band gap is indirect, from a point near k = (0.49, 0.33, 0.01) to the zone-boundary point k = (0.5, 0, 0). The least direct gap lies at a point near k = (0.5, 0.06, 0). Here k is in the reciprocal axes of the conventional cell."]}, "run_times": {"relaxation_and_ground_state": ["The learned potential PET-MAD, first guess at the structure, which DFT may not use (16 atoms): 14 s on 4 vCPUs (Intel Xeon).", "r²SCAN+rVV10 single point (16 atoms, 24 k-points, spin-polarised): 10 s on 16 vCPUs (Intel Xeon).", "r²SCAN+rVV10 single point (16 atoms, 18 k-points): 10 s on 4 vCPUs (Intel Xeon).", "r²SCAN+rVV10 relaxation, 3 runs (16 atoms): from 14 s (24 k-points, 5 steps) to 23 s (24 k-points, 14 steps) on 16 vCPUs (Intel Xeon), summing to 54 s.", "r²SCAN+rVV10 single point with band energies, 3 runs (16 atoms, 24 k-points): from 14 s (bands at 74 k-points) to 17 s (bands at 30 k-points) on 16 vCPUs, summing to 47 s.", "r²SCAN+rVV10+SOC single point with band energies (16 atoms, 18 k-points, bands at 15 k-points): 23 s on 16 vCPUs (Intel Xeon).", "Together these used 37 vCPU-minutes."]}}